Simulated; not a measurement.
{"formula": "FeSnF6", "space_group": "C2/m", "property": "relaxed structure and formation energy", "method": {"name": "r²SCAN+U (U = 2.5 eV on Fe)", "program": "dft", "known_error": "On oxides and halides with a U in our tests, it missed measured formation enthalpies by 0.03 eV per atom and volumes by 1% on average. Its competing phases and elements may have used one too. Put on one zero, their energies agreed within 0.13 meV per atom in nine of ten, but about one magnetic run in fifty ended in another state."}, "notes": ["A learned potential took the relaxation's first steps, and DFT finished it. No distortion of lower symmetry was looked for, except any that an order of spins or orbitals brings, so the crystal may be unstable against one.", "The values with spin–orbit coupling rest on a further run, with no atom moved and the spins started along c. All the others leave it out.", "The hull is built from a list of measured and predicted phases of these elements, in the same method. Most of those were relaxed by a learned potential and then loosely by DFT, which in a few left the potential's cell as it was.", "The energies of the metals with a U, and of O₂, F₂ and Cl₂, each have a shift that is fitted to measured formation enthalpies.", "In our tests on fluorides of Cr and Co, the method favoured the metal's higher valence by about 0.2 eV per metal atom, which bears on the energy above the hull.", "A label such as F1 counts that element's sites, in the structure's order.", "The formation energy is relative to Fe's fitted energy, grey Sn and F₂'s fitted energy.", "Its gap is called direct or indirect in the zone of the magnetic cell, which is twice as large as the crystal's primitive cell and folds its bands.", "In our tests on five chlorides and bromides, the gap in r²SCAN with a U was up to 1.5 eV too narrow. We have tested no fluoride, whose gap may be several eV too narrow.", "r²SCAN+U can choose the wrong magnetic order, or give one to a crystal that really has none.", "With a U, an order of the d orbitals can distort a crystal far more than it really does."], "caution": "Some of these results are doubtful; see the notes after them.", "values": {"formation_energy_eV_per_atom": -2.662, "energy_above_hull_meV_per_atom": 14, "band_gap_eV": 1.85, "gap_is_direct": false, "least_direct_gap_eV": 1.92, "density_g_per_cm3": 3.82, "volume_Å3_per_atom": 15.67, "magnetic_order": "antiferromagnetic", "kind_of_order_is_decided_in_this_method": true, "net_moment_μB_per_formula_unit": 0.0, "formation_energy_with_spin_orbit_eV_per_atom": -2.658, "band_gap_with_spin_orbit_eV": 1.85, "dimensions_of_bonding": 3, "is_polar": false, "nearest_neighbours_Å": {"Sn–F": 1.96, "Fe–F": 2.01}, "neighbours": {"Fe": "6 F (2 at 2.01 and 4 at 2.09 Å) [FeF₆ octahedron]", "Sn": "6 F (4 at 1.96 and 2 at 1.99 Å) [SnF₆ octahedron]", "F1": "1 Sn at 1.96 Å and 1 Fe at 2.09 Å (Sn–F–Fe 180°)", "F2": "1 Sn at 1.99 Å and 1 Fe at 2.01 Å (Sn–F–Fe 155°)", "F3": "1 Sn at 1.96 Å and 1 Fe at 2.09 Å (Sn–F–Fe 156°)"}, "shortest_distances_of_other_pairs_Å": {"Fe–Sn": 3.91}, "lowest_mixture_of_other_formulas": [{"formula": "FeF3", "space_group": "R-3c", "share_of_atoms": 0.5, "formation_energy_eV_per_atom": -2.638, "structure_is_from": "the Materials Project"}, {"formula": "SnF3", "space_group": "C2/c", "share_of_atoms": 0.5, "formation_energy_eV_per_atom": -2.62, "structure_is_by_analogy": true}], "energy_above_that_mixture_meV_per_atom": -33}, "measured": ["Measured on FeSnF6 (R-3): volume 14.09 Å³/atom (diffraction)."], "structure": {"cell": {"a": 7.811, "b": 8.104, "c": 5.554, "beta": 134.5}, "sites": [["Fe", "2a", 0, 0, 0], ["Sn", "2b", 0, 0.5, 0], ["F", "4g", 0, 0.2579, 0], ["F", "4i", 0.1977, 0, 0.8913], ["F", "4i", 0.3131, 0, 0.5163]], "relaxed_in": "r²SCAN+U (U = 2.5 eV on Fe)", "before_relaxation": {"source": "a calculated one from the Open Quantum Materials Database", "space_group": "Fm-3m", "cell": {"a": 7.922}, "sites": [["Fe", "4a", 0, 0, 0], ["Sn", "4b", 0.5, 0.5, 0.5], ["F", "24e", 0.2505, 0, 0]]}}, "notes_on_the_results": {"notes": ["The crystal's relaxation began in space group Fm-3m with 8 atoms in the primitive cell, and didn't keep that symmetry.", "Through its 6 F, Fe shares corners with 6 Sn. Through its 6 F, Sn shares corners with 6 Fe.", "The crystal lies 14 meV per atom above another structure of this formula, one from the Materials Project in space group P-1. That structure has a formation energy of −2.676 eV per atom and 13.8 Å³ per atom, and is listed with 8 atoms in its primitive cell. On its own mesh of k-points, that structure's gap is 1.8 eV in r²SCAN+U (a full calculation may find another magnetic order, and a gap that differs by about 1 eV).", "Occupations of the d shells' natural orbitals, out of 1 for each spin, with U = 2.5 eV on Fe: Fe, majority 1.00 × 3, 0.99 × 2 and minority 1.00, 0.08, 0.05, 0.03, 0.02.", "The electrons with a U may settle in several states, and this is the lowest that a search found in this cell. The orbitals with a U have less symmetry than the starting structure, and the atoms were free to follow."]}, "run_times": {"relaxation_and_ground_state": ["The learned potential PET-OMat, first guess at the structure, which DFT may not use (8 atoms): 9 s on 4 vCPUs (Intel Xeon).", "r²SCAN+U single point, 3 runs (8 atoms, 4×4×4 k-mesh, spin-polarised): 9 to 19 s each on 4 vCPUs (AMD EPYC), summing to 37 s.", "r²SCAN+U search for the lowest filling of the orbitals, 4 runs (spin-polarised, light settings): from 25 s to 86 s (both of those: 8 atoms, 3×3×3 k-mesh) on 4 vCPUs (AMD EPYC), summing to 3.7 min.", "r²SCAN+U single point, 23 runs: from 5 s (8 atoms, 4×4×4 k-mesh, light settings) to 24 s (16 atoms, 32 k-points, spin-polarised, light settings) on 4 vCPUs (AMD EPYC), summing to 4.6 min.", "r²SCAN+U single point (16 atoms, 192 k-points, spin-polarised): 27 s on 16 vCPUs (AMD EPYC).", "r²SCAN+U relaxation, 4 runs (8 atoms, 4×4×4 k-mesh, spin-polarised): from 21 s (5 steps) to 46 s (7 steps) on 4 vCPUs (AMD EPYC), summing to 1.8 min.", "r²SCAN+U relaxation, 5 runs (spin-polarised): from 11 s (8 atoms, 300 k-points, 2 steps) to 1.8 min (16 atoms, 192 k-points, 24 steps) on 16 vCPUs, summing to 3.0 min.", "r²SCAN+U single point with band energies, 2 runs (16 atoms, 192 k-points, spin-polarised): 15 s (bands at 25 k-points) and 22 s (bands at 87 k-points) on 16 vCPUs (AMD EPYC).", "r²SCAN+U single point with band energies (16 atoms, 30 k-points, bands at 12 k-points, spin-polarised): 23 s on 4 vCPUs (AMD EPYC).", "r²SCAN+U+SOC single point with band energies (16 atoms, 30 k-points, bands at 12 k-points): 61 s on 16 vCPUs (AMD EPYC).", "Together these used 2.1 vCPU-hours."]}}